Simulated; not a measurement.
{"formula": "Sr2BiTaO6", "space_group": "C2/m", "property": "relaxed structure and formation energy", "method": {"name": "r²SCAN", "program": "dft", "known_error": "On oxides and halides in our tests, it missed measured formation enthalpies by 0.07 eV per atom and volumes by 1% on average. Its competing phases and elements may have used one too. Put on one zero, their energies agreed within 0.13 meV per atom in nine of ten, but about one magnetic run in fifty ended in another state."}, "notes": ["A learned potential took the relaxation's first steps, and DFT finished it. No distortion of lower symmetry was looked for, except any that an order of spins or orbitals brings, so the crystal may be unstable against one.", "The values with spin–orbit coupling rest on a further run, with no atom moved. All the others leave it out. In our tests on four compounds of Pb, formation energies lay 0.12 eV per atom below measured enthalpies on average without the coupling, and 0.03 below with it.", "The hull is built from a list of measured and predicted phases of these elements, in the same method. Most of those were relaxed by a learned potential and then loosely by DFT, which in a few left the potential's cell as it was.", "In our tests the cohesive energies of 22 transition metals missed by 0.4 eV per atom on average, and a compound carries its elements' errors in proportion.", "Without spin–orbit coupling, which lowers free atoms of Tl, Pb, Bi and Po, the cohesive energy is too high.", "A label such as O1 counts that element's sites, in the structure's order.", "The formation energy is relative to fcc Sr (ferromagnetic in r²SCAN, unlike the real metal; the moments lower that metal by about 8 meV per Sr atom), rhombohedral Bi, bcc Ta and O₂ molecules.", "Our list of phases has no other structure of this formula, so none was compared.", "With spin–orbit coupling a gap in r²SCAN is usually too narrow, so it needn't be nearer the real one than the gap without."], "values": {"formation_energy_eV_per_atom": -2.755, "energy_above_hull_meV_per_atom": 46, "cohesive_energy_eV_per_atom": 5.84, "band_gap_eV": 2.71, "gap_is_direct": false, "least_direct_gap_eV": 2.87, "density_g_per_cm3": 7.43, "volume_Å3_per_atom": 14.78, "magnetic_order": "none", "formation_energy_with_spin_orbit_eV_per_atom": -2.702, "band_gap_with_spin_orbit_eV": 2.15, "least_direct_gap_with_spin_orbit_eV": 2.3, "dimensions_of_bonding": 3, "is_polar": false, "nearest_neighbours_Å": {"Ta–O": 1.99, "Bi–O": 2.33, "Sr–O": 2.49}, "neighbours": {"Sr": "7 O (5 at 2.49 to 2.60 and 2 at 3.05 Å) [2 more O at 3.31 Å]", "Bi": "6 O (4 at 2.33 and 2 at 2.36 Å) [BiO₆ octahedron, angles 84 to 96°]", "Ta": "6 O (4 at 1.99 and 2 at 2.00 Å) [TaO₆ octahedron]", "O1": "1 Ta at 2.00 Å, 1 Bi at 2.36 Å and 3 Sr (1 at 2.49 and 2 at 3.05 Å)", "O2": "1 Ta at 1.99 Å, 1 Bi at 2.33 Å and 2 Sr at 2.56 and 2.60 Å"}, "shortest_distances_of_other_pairs_Å": {"Sr–Ta": 3.53, "Sr–Bi": 3.59}, "lowest_mixture_of_other_formulas": [{"formula": "Sr5Ta4O15", "space_group": "P-3c1", "share_of_atoms": 0.6, "formation_energy_eV_per_atom": -3.329, "structure_is_from": "the Materials Project"}, {"formula": "Sr2Bi2O5", "space_group": "Pnma", "share_of_atoms": 0.225, "formation_energy_eV_per_atom": -2.13, "structure_is_from": "the Materials Project"}, {"formula": "SrBi2O4", "space_group": "C2/m", "share_of_atoms": 0.175, "formation_energy_eV_per_atom": -1.855, "structure_is_from": "the Materials Project"}], "energy_above_that_mixture_meV_per_atom": 46}, "structure": {"cell": {"a": 10.141, "b": 5.917, "c": 5.974, "beta": 124.45}, "sites": [["Sr", "4i", 0.2465, 0, 0.7284], ["Bi", "2a", 0, 0, 0], ["Ta", "2d", 0, 0.5, 0.5], ["O", "4i", 0.2747, 0, 0.1713], ["O", "8j", 0.0597, 0.2647, 0.3338]], "relaxed_in": "r²SCAN", "before_relaxation": {"source": "a calculated one, made by putting other elements into a structure from the Materials Project or the Crystallography Open Database and relaxing it with the learned potential PET-OMat", "space_group": "C2/m", "cell": {"a": 10.221, "b": 5.987, "c": 6.011, "beta": 124.44}, "sites": [["Sr", "4i", 0.2466, 0, 0.727], ["Bi", "2a", 0, 0, 0], ["Ta", "2d", 0, 0.5, 0.5], ["O", "4i", 0.2749, 0, 0.1699], ["O", "8j", 0.0604, 0.2654, 0.3341]]}}, "notes_on_the_results": {"notes": ["Through its 7 O, Sr shares edges with 4 Sr, 3 Bi and 3 Ta, and corners with 2 Sr, 1 Bi and 1 Ta. Through its 6 O, Bi shares edges with 6 Sr, and corners with 2 Sr and 6 Ta. Through its 6 O, Ta shares edges with 6 Sr, and corners with 2 Sr and 6 Bi.", "No moments survive from a start with parallel spins.", "The band gap is indirect, from the zone-boundary point k = (0.5, 0.5, 0) to the zone-boundary point k = (1, 0, −0.5). The least direct gap lies at the zone-boundary point k = (1, 0, −0.5). Here k is in the reciprocal axes of the conventional cell.", "Without spin–orbit coupling, a wide gap in r²SCAN of an oxide of Bi is typically within about 10% of the measured edge of absorption."]}, "run_times": {"relaxation_and_ground_state": ["r²SCAN single point, 3 runs (10 atoms): from 6 s (48 k-points) to 18 s (294 k-points) on 4 vCPUs (Intel Xeon), summing to 36 s.", "r²SCAN relaxation (10 atoms, 4×4×4 k-mesh, 5 steps): 13 s on 4 vCPUs (Intel Xeon Platinum 8488C).", "r²SCAN single point with band energies, 2 runs (10 atoms, 4×4×4 k-mesh): 11 s (bands at 135 k-points) and 11 s (bands at 55 k-points) on 4 vCPUs (Intel Xeon 6975P-C).", "r²SCAN+SOC single point with band energies (10 atoms, 48 k-points, bands at 8 k-points): 8 s on 4 vCPUs (Intel Xeon 6975P-C).", "r²SCAN+SOC single point with band energies (10 atoms, 48 k-points, with a search for the band edges over many further k-points): 12 s on 16 vCPUs (AMD EPYC).", "Together these used 8.5 vCPU-minutes."]}}